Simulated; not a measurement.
{"formula": "K3Y3ZrSe8", "space_group": "R-3m", "property": "orbital make-up of the electronic states", "method": {"name": "r²SCAN+rVV10, with Löwdin's projections of the states", "program": "our DFT code", "known_error": "In our tests on 61 crystals, our DFT code and VASP agreed within 0.05 eV on a centre and 1 point on a share nine times in ten, but another choice of orbitals often changes a share by 10 to 60% of itself, and typically moves a centre by 0.1 eV, or by 0.3 for an early metal's d and 0.7 for a metal's p."}, "notes": ["Our DFT code projects the states on free atoms' orbitals, made orthogonal by Löwdin's method, and our own script averages over energy, so counts and shares are approximate.", "A shell's centre is the mean energy of the middle 80% of its filled states, over all its element's atoms, and its marks are the means around their 10% and 90% points. Its count includes its share of the bonds, so a formally empty shell has one too.", "Energies are from the valence-band top, and states are counted down to −17 eV. A shell may have gaps between its marks, so its centre is a mean and needn't be a level. Weight in a distant band can pull a mark far out, and the centre too.", "The shares of the highest filled and the lowest empty state are means over any states that are degenerate with them. Those within 0.3 eV can differ, since a flatter band nearby can outweigh that state.", "The rest of the states lies in shells that aren't named, such as most elements' outer s, or in no orbital, as between the atoms. Most metals' empty p shells aren't projected on, so their neighbours' counts and shares take in part of that weight.", "The d shell of Y is wide enough to take in part of the neighbours' states, so its weight in the filled states can be too high.", "These states are calculated without spin–orbit coupling, which would split Se 4p.", "The remaining notes are on the crystal's structure and ground state.", "The gap in r²SCAN+rVV10 is typically 20 to 30% too narrow, by our tests."], "structure": {"cell": {"a": 8.178, "c": 23.027}, "sites": [["K", "9d", 0.5, 0, 0.5], ["Y", "9e", 0.5, 0, 0], ["Zr", "3a", 0, 0, 0], ["Se", "6c", 0, 0, 0.264], ["Se", "18h", 0.1595, 0.8405, 0.0668]], "relaxed_in": "r²SCAN+rVV10", "starting_structure": "a calculated one from the Alexandria database"}, "values": {"filled_shells": {"K 3p": {"electrons_per_atom": 6.0, "centre_eV": -13.24, "lower_mark_eV": -13.4, "upper_mark_eV": -12.9}, "Y 4d": {"electrons_per_atom": 1.8, "centre_eV": null, "lower_mark_eV": null, "upper_mark_eV": -1.2}, "Zr 4d": {"electrons_per_atom": 2.5, "centre_eV": null, "lower_mark_eV": null, "upper_mark_eV": -1.6}, "Se 4p": {"electrons_per_atom": 4.8, "centre_eV": -1.73, "lower_mark_eV": -2.9, "upper_mark_eV": -0.6}}, "shares_within_0.3_eV_of_the_valence_band_top_percent": {"Se 4p": 95, "Y 4d": 2, "Zr 4d": 1, "the rest": 2}, "shares_within_0.3_eV_of_the_conduction_band_bottom_percent": {"Zr 4d": 55, "Y 4d": 26, "Se 4p": 11, "the rest": 8}, "shares_of_the_highest_filled_state_percent": {"Se 4p": 99, "the rest": 1}, "shares_of_the_lowest_empty_state_percent": {"Zr 4d": 48, "Y 4d": 34, "Se 4p": 10, "the rest": 8}}, "ground_state": {"method": "r²SCAN+rVV10", "program": "our DFT code", "energy_above_hull_meV_per_atom": 10, "magnetic_order": "none"}, "notes_on_the_results": {"notes": ["Part of Y 4d lies far down, among the s bands, which pull its lower mark down to −10.8 eV, and can pull its centre too, which comes out at −2.80 eV, so neither is given as a value.", "Part of Zr 4d lies far down, among the s bands, which pull its lower mark down to −8.0 eV, and can pull its centre too, which comes out at −2.50 eV, so neither is given as a value.", "The highest energy at which K 3p holds most of the states is −13.10 eV, and the next band begins 0.60 eV above that."]}, "run_times": {"this_property": ["Our DFT code, r²SCAN+rVV10 single point with density of states (15 atoms, 4×4×4 k-mesh, 8×8×8 k-mesh for the density of states): 18 s on 16 vCPUs (AMD EPYC)."]}}